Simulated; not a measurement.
{"material": "NbB on β-Ga₂O₃(001)", "family": "contacts to zinc oxide and gallium oxide", "design": {"semiconductor": "beta-Ga2O3", "face": "(001)", "contact": "NbB"}, "name": "NbB on β-Ga₂O₃(001)", "semiconductor": "beta-Ga2O3", "semiconductor_face": "(001)", "contact": "NbB", "contact_structure": "relaxed from COD 1511254", "contact_space_group": "Cmcm", "spin": "none, so any magnetic order is left out", "terminating_element": null, "segregated_element": null, "method": "Periodic cells of alternating semiconductor and contact, each with two interfaces and its own orientation of the contact, which takes the strain. The learned potential PET-MAD chose each cell's endings and arrangement. The DFT code then relaxed all but the semiconductor's middle in r²SCAN (PAW, 480 eV). A barrier joins r²SCAN's Fermi level to the bulk's HSE06 band edges through the electrostatic potential in that middle. It and the interface energy are means of the cell's two interfaces. The interface energy is against the bulk semiconductor and the strained contact, whose strain energy is the learned potential's, at the chemical potentials given, which are in the middle of any range that is left free, and against the pure element for any added atoms. That with no reservoir has each cell at the potentials that favour it least, of those that the two crystals allow. A relaxation has settled once its forces are under 0.12 eV/Å and the next step promises under 0.03 eV, or once they are under 0.35 eV/Å and two steps have gained under 0.03 eV.", "check_against_measurements": {"summary": "This method failed its comparison with measurements on such contacts. Against published electron barriers of 28 contacts on ZnO and β-Ga₂O₃, it was 0.57 eV off (root mean square), and 0.28 eV too low on average. The difference between two contacts was 0.75 eV off, which is worse than the 0.25 eV of predicting none, as it makes barriers vary with the metal far more than measured ones do. Compounds and interface energies are unchecked. That comparison came before the search was made to favour stoichiometric faces, and a rerun of most of its cases was still worse than predicting none. The calculated gaps of ZnO and β-Ga₂O₃ are only 2.50 and 4.19 eV, against a measured 3.35 (as quoted in Allen's thesis, University of Canterbury, 2008) and 4.88 (as quoted by Mock et al., Physical Review B 96, 245205, 2017), so hole barriers are probably too low. So these values are this method's, and aren't known to be a real contact's.", "properties": {}}, "notes": ["with one cell, the barrier is that of the arrangement found, and another search could give a different one", "every interface is clean and at 0 K; the search lets the outer 3 to 4 Å of each crystal mix, which for a reactive metal can take up most or all of the contact, as that may be only 11 Å thick", "the search is short and can miss the lowest arrangement, and the barriers have no image lowering or band bending", "the k-mesh is shifted to leave out the zone's centre, so states at a band's very edge aren't sampled; a negative barrier means that the Fermi level lies in the band, and its size is rough", "in choosing the cells, any more or less O than a stoichiometric face has was priced at whichever end of the semiconductor's range of chemical potentials favours it least"], "caution": "Some of these results are doubtful; see the notes after them.", "electron_barrier_eV": 0.36, "hole_barrier_eV": 3.82, "hse06_band_gap_eV": 4.19, "interface_energy_J_per_m2": 0.92, "interface_energy_with_no_reservoir_J_per_m2": 2.89, "values_are": "means over the cells", "cells_without_a_result": 0, "barrier_standard_error_eV": 0.4, "barrier_standard_error_is": "from the difference between a cell's two interfaces", "chemical_potentials_against_the_elements_eV": {"Ga": -2.61, "O": -1.74, "Nb": -0.85, "B": -0.85}, "cells": [{"contact_face": "(110)", "contact_strains_percent": [-2.5, -3.2], "area_angstrom2": 55.9, "formula": "B32Ga48Nb40O76", "electron_barrier_eV": 0.36, "hole_barrier_eV": 3.82, "interface_energy_J_per_m2": 0.92, "rough_electron_barriers_at_the_semiconductors_upper_and_lower_faces_from_the_field_in_its_middle_eV": [0.77, -0.04], "k_mesh": [4, 4, 1], "largest_force_eV_per_angstrom": 0.097, "relaxation_settled": true, "thickest_mixed_layer_angstrom": 0.0, "contact_atoms": 72, "contact_atoms_over_3.6_angstrom_from_the_semiconductors": 45, "structure_from_the_learned_potential": {"lattice_angstrom": [[4.557, 6.128, 0.0], [-4.557, 6.128, 0.0], [3.664, 1.153, 38.135]], "species": ["Nb", "Nb", "Nb", "Nb", "B", "B", "B", "B", "B", "B", "B", "B", "Nb", "Nb", "Nb", "Nb", "Nb", "Nb", "Nb", "Nb", "O", "O", "O", "Ga", "Ga", "Ga", "O", "O", "O", "Ga", "Ga", "Ga", "O", "O", "O", "O", "O", "O", "Ga", "Ga", "Ga", "O", "O", "O", "Ga", "Ga", "Ga", "O", "O", "O", "O", "O", "O", "Ga", "Ga", "Ga", "O", "O", "O", "Ga", "Ga", "Ga", "O", "O", "O", "O", "O", "O", "Ga", "Ga", "Ga", "O", "O", "O", "Ga", "Ga", "Ga", "O", "O", "O", "O", "O", "O", "Ga", "Ga", "Ga", "O", "O", "O", "Ga", "Ga", "Ga", "O", "O", "O", "O", "O", "O", "Ga", "Ga", "Ga", "O", "O", "O", "Ga", "Ga", "Ga", "O", "O", "O", "O", "O", "O", "Ga", "Ga", "Ga", "O", "O", "O", "Ga", "Ga", "Ga", "O", "O", "O", "O", "O", "O", "Ga", "Ga", "Ga", "O", "Ga", "O", "O", "Ga", "Ga", "O", "O", "O", "O", "O", "O", "O", "Nb", "Nb", "Nb", "Nb", "Nb", "Nb", "Nb", "Nb", "B", "B", "B", "B", "B", "B", "B", "B", "Nb", "Nb", "Nb", "Nb", "Nb", "Nb", "Nb", "Nb", "B", "B", "B", "B", "B", "B", "B", "B", "Nb", "Nb", "Nb", "Nb", "Nb", "Nb", "Nb", "Nb", "B", "B", "B", "B", "B", "B", "B", "B", "Nb", "Nb", "Nb", "Nb"], "cartesian_positions_angstrom": [[1.286, 8.015, -15.313], [-3.275, 4.952, -15.301], [1.271, 1.882, -15.304], [1.281, 4.939, -15.297], [3.493, 4.958, -14.393], [-1.062, 8.007, -14.375], [-1.064, 1.892, -14.356], [-1.056, 4.946, -14.35], [-2.0, 6.489, -14.044], [2.562, 6.491, -14.017], [-2.007, 9.516, -14.01], [-1.995, 3.412, -13.997], [0.182, 9.564, -13.205], [0.199, 3.417, -13.095], [0.21, 0.389, -13.103], [0.195, 6.48, -13.081], [2.515, 4.974, -12.279], [-2.165, 4.985, -12.26], [2.373, 7.975, -12.198], [-2.028, 7.947, -12.159], [-0.814, 6.355, -11.176], [-3.378, 6.474, -11.106], [2.895, 6.364, -10.727], [-0.049, 9.584, -10.485], [1.309, 3.458, -10.28], [-1.537, 3.476, -10.161], [1.435, 8.363, -10.023], [-1.652, 8.48, -9.947], [-0.108, 2.386, -9.629], [-0.034, 0.472, -9.569], [-1.519, 6.673, -9.361], [1.592, 6.639, -9.287], [-0.022, 10.826, -8.964], [1.43, 4.742, -8.854], [-1.535, 4.765, -8.801], [-3.07, 6.746, -8.174], [-0.005, 6.792, -8.152], [3.064, 6.722, -8.063], [-3.052, 4.837, -7.451], [3.046, 4.813, -7.444], [-0.008, 4.831, -7.375], [1.539, 9.043, -7.231], [-1.538, 9.04, -7.212], [-0.003, 2.953, -7.044], [-3.052, 8.074, -6.804], [0.002, 8.14, -6.792], [3.046, 8.089, -6.767], [-1.538, 5.225, -6.276], [0.005, 11.269, -6.305], [1.529, 5.206, -6.284], [3.032, 7.59, -5.032], [0.002, 7.625, -5.061], [-3.036, 7.593, -5.053], [-1.519, 4.751, -4.484], [0.0, 10.878, -4.484], [1.519, 4.751, -4.484], [-1.519, 9.885, -4.196], [0.0, 3.757, -4.196], [1.519, 9.885, -4.196], [-1.519, 7.976, -3.866], [0.0, 1.848, -3.866], [1.519, 7.976, -3.866], [-1.519, 6.085, -3.178], [0.0, 12.213, -3.178], [1.519, 6.085, -3.178], [3.038, 8.141, -2.462], [0.0, 8.141, -2.462], [-3.038, 8.141, -2.462], [3.038, 6.251, -1.775], [0.0, 6.251, -1.775], [-3.038, 6.251, -1.775], [3.038, 4.341, -1.445], [0.0, 4.341, -1.445], [-3.038, 4.341, -1.445], [-1.519, 3.348, -1.156], [0.0, 9.476, -1.156], [1.519, 3.348, -1.156], [-1.519, 6.604, -0.616], [0.0, 0.476, -0.616], [1.519, 6.604, -0.616], [-1.519, 2.88, 0.616], [0.0, 9.008, 0.616], [1.519, 2.88, 0.616], [-1.519, 6.136, 1.156], [0.0, 0.008, 1.156], [1.519, 6.136, 1.156], [3.038, 5.143, 1.445], [0.0, 5.143, 1.445], [-3.038, 5.143, 1.445], [-1.519, 9.361, 1.775], [0.0, 3.233, 1.775], [1.519, 9.361, 1.775], [-1.519, 7.471, 2.462], [0.0, 1.343, 2.462], [1.519, 7.471, 2.462], [-1.519, 3.399, 3.178], [0.0, 9.527, 3.178], [1.519, 3.399, 3.178], [3.038, 7.636, 3.866], [0.0, 7.636, 3.866], [-3.038, 7.636, 3.866], [3.038, 5.727, 4.196], [0.0, 5.727, 4.196], [-3.038, 5.727, 4.196], [-1.519, 4.734, 4.484], [0.0, 10.861, 4.484], [1.519, 4.734, 4.484], [-1.517, 7.994, 5.067], [-0.007, 1.899, 5.033], [1.523, 7.98, 5.051], [-1.502, 4.25, 6.263], [0.003, 10.354, 6.238], [1.501, 4.296, 6.299], [-0.007, 1.457, 6.788], [1.518, 7.51, 6.807], [-1.521, 7.54, 6.847], [-3.063, 6.545, 7.067], [0.001, 6.551, 7.207], [3.054, 6.549, 7.191], [-3.031, 4.628, 7.347], [3.049, 4.604, 7.37], [-0.016, 4.633, 7.46], [1.505, 8.86, 8.117], [-1.505, 8.904, 8.164], [-0.021, 2.723, 8.193], [-0.024, 10.933, 8.719], [-1.529, 4.821, 8.794], [1.484, 4.767, 8.957], [-1.631, 2.976, 9.539], [0.07, 9.087, 9.538], [1.558, 2.937, 9.596], [-2.945, 7.174, 9.657], [0.02, 0.178, 9.712], [2.956, 7.143, 9.978], [-0.101, 7.154, 10.041], [1.425, 6.125, 10.248], [-1.634, 5.961, 10.282], [1.504, 9.626, 10.704], [-0.229, 3.095, 10.878], [-1.316, 9.322, 10.89], [0.132, 11.998, 11.527], [1.389, 4.962, 11.774], [1.368, 7.535, 12.135], [-3.036, 7.793, 12.183], [-0.824, 7.691, 12.384], [-0.656, 1.562, 12.448], [-0.637, 4.51, 12.492], [-0.868, 10.612, 12.57], [-3.075, 6.054, 13.309], [1.515, 9.158, 13.325], [1.517, 6.103, 13.548], [1.52, 3.025, 13.611], [-0.873, 6.102, 14.296], [-0.864, 3.052, 14.307], [-0.816, 9.138, 14.346], [3.723, 6.103, 14.363], [-1.778, 4.576, 14.634], [2.812, 7.656, 14.69], [-1.758, 7.605, 14.717], [2.825, 4.562, 14.753], [0.449, 10.694, 15.625], [0.435, 1.502, 15.63], [0.429, 7.637, 15.639], [0.402, 4.581, 15.66], [-1.894, 3.043, 16.531], [-1.896, 6.092, 16.534], [-1.892, 9.158, 16.56], [2.663, 6.109, 16.549], [0.315, 9.165, 17.485], [-4.242, 6.099, 17.486], [0.308, 3.036, 17.491], [0.308, 6.103, 17.494], [-0.631, 7.63, 17.843], [-0.627, 10.698, 17.841], [-0.632, 1.508, 17.841], [-0.636, 4.568, 17.85], [-2.983, 7.632, 18.778], [1.575, 4.57, 18.783], [1.577, 7.635, 18.781], [-2.981, 4.569, 18.78], [-0.759, 3.036, 19.68], [-0.759, 6.101, 19.682], [-0.758, 9.165, 19.681], [3.799, 6.101, 19.678], [1.448, 9.162, 20.617], [-3.111, 6.102, 20.616], [1.449, 3.039, 20.614], [1.45, 6.101, 20.617], [0.508, 7.633, 20.97], [0.506, 10.697, 20.974], [0.505, 1.505, 20.972], [0.51, 4.57, 20.972], [-1.846, 7.64, 21.909], [2.716, 4.571, 21.923], [2.715, 7.63, 21.917], [-1.847, 4.568, 21.908]]}, "structure_relaxed_in_r2scan": {"lattice_angstrom": [[4.557, 6.128, 0.0], [-4.557, 6.128, 0.0], [3.447, 1.182, 38.177]], "species": ["Nb", "Nb", "Nb", "Nb", "B", "B", "B", "B", "B", "B", "B", "B", "Nb", "Nb", "Nb", "Nb", "Nb", "Nb", "Nb", "Nb", "O", "O", "O", "Ga", "Ga", "Ga", "O", "O", "O", "Ga", "Ga", "Ga", "O", "O", "O", "O", "O", "O", "Ga", "Ga", "Ga", "O", "O", "O", "Ga", "Ga", "Ga", "O", "O", "O", "O", "O", "O", "Ga", "Ga", "Ga", "O", "O", "O", "Ga", "Ga", "Ga", "O", "O", "O", "O", "O", "O", "Ga", "Ga", "Ga", "O", "O", "O", "Ga", "Ga", "Ga", "O", "O", "O", "O", "O", "O", "Ga", "Ga", "Ga", "O", "O", "O", "Ga", "Ga", "Ga", "O", "O", "O", "O", "O", "O", "Ga", "Ga", "Ga", "O", "O", "O", "Ga", "Ga", "Ga", "O", "O", "O", "O", "O", "O", "Ga", "Ga", "Ga", "O", "O", "O", "Ga", "Ga", "Ga", "O", "O", "O", "O", "O", "O", "Ga", "Ga", "Ga", "O", "Ga", "O", "O", "Ga", "Ga", "O", "O", "O", "O", "O", "O", "O", "Nb", "Nb", "Nb", "Nb", "Nb", "Nb", "Nb", "Nb", "B", "B", "B", "B", "B", "B", "B", "B", "Nb", "Nb", "Nb", "Nb", "Nb", "Nb", "Nb", "Nb", "B", "B", "B", "B", "B", "B", "B", "B", "Nb", "Nb", "Nb", "Nb", "Nb", "Nb", "Nb", "Nb", "B", "B", "B", "B", "B", "B", "B", "B", "Nb", "Nb", "Nb", "Nb"], "cartesian_positions_angstrom": [[1.485, 7.986, -15.324], [-3.077, 4.93, -15.331], [1.476, 1.861, -15.328], [1.48, 4.918, -15.32], [3.68, 4.942, -14.402], [-0.884, 7.99, -14.392], [-0.878, 1.864, -14.381], [-0.878, 4.917, -14.395], [-1.801, 6.462, -14.074], [2.754, 6.466, -14.03], [-1.813, 9.497, -14.018], [-1.796, 3.39, -14.028], [0.376, 9.533, -13.208], [0.422, 3.404, -13.163], [0.444, 0.363, -13.146], [0.37, 6.456, -13.131], [2.676, 4.967, -12.28], [-1.93, 4.943, -12.284], [2.598, 7.935, -12.198], [-1.875, 7.902, -12.196], [-0.653, 6.337, -11.175], [-3.177, 6.366, -10.87], [2.902, 6.364, -10.668], [-0.035, 9.59, -10.459], [1.323, 3.471, -10.334], [-1.572, 3.457, -10.108], [1.424, 8.379, -9.969], [-1.635, 8.466, -10.003], [-0.085, 2.368, -9.686], [-0.019, 0.464, -9.552], [-1.621, 6.625, -9.469], [1.551, 6.636, -9.291], [-0.036, 10.831, -8.884], [1.421, 4.742, -8.827], [-1.563, 4.757, -8.75], [-3.084, 6.76, -8.114], [-0.055, 6.786, -8.152], [3.025, 6.745, -8.04], [-3.076, 4.864, -7.43], [3.028, 4.834, -7.452], [-0.03, 4.862, -7.397], [1.508, 9.067, -7.147], [-1.554, 9.067, -7.153], [-0.027, 2.974, -7.025], [-3.072, 8.096, -6.808], [-0.026, 8.118, -6.815], [3.026, 8.102, -6.767], [-1.548, 5.238, -6.245], [-0.02, 11.305, -6.269], [1.508, 5.214, -6.263], [3.031, 7.613, -5.012], [-0.003, 7.641, -5.045], [-3.041, 7.625, -5.033], [-1.519, 4.751, -4.484], [0.0, 10.878, -4.484], [1.519, 4.751, -4.484], [-1.519, 9.885, -4.196], [0.0, 3.757, -4.196], [1.519, 9.885, -4.196], [-1.519, 7.976, -3.866], [0.0, 1.848, -3.866], [1.519, 7.976, -3.866], [-1.519, 6.085, -3.178], [0.0, 12.213, -3.178], [1.519, 6.085, -3.178], [3.038, 8.141, -2.462], [0.0, 8.141, -2.462], [-3.038, 8.141, -2.462], [3.038, 6.251, -1.775], [0.0, 6.251, -1.775], [-3.038, 6.251, -1.775], [3.038, 4.341, -1.445], [0.0, 4.341, -1.445], [-3.038, 4.341, -1.445], [-1.519, 3.348, -1.156], [0.0, 9.476, -1.156], [1.519, 3.348, -1.156], [-1.519, 6.604, -0.616], [0.0, 0.476, -0.616], [1.519, 6.604, -0.616], [-1.519, 2.88, 0.616], [0.0, 9.008, 0.616], [1.519, 2.88, 0.616], [-1.519, 6.136, 1.156], [0.0, 0.008, 1.156], [1.519, 6.136, 1.156], [3.038, 5.143, 1.445], [0.0, 5.143, 1.445], [-3.038, 5.143, 1.445], [-1.519, 9.361, 1.775], [0.0, 3.233, 1.775], [1.519, 9.361, 1.775], [-1.519, 7.471, 2.462], [0.0, 1.343, 2.462], [1.519, 7.471, 2.462], [-1.519, 3.399, 3.178], [0.0, 9.527, 3.178], [1.519, 3.399, 3.178], [3.038, 7.636, 3.866], [0.0, 7.636, 3.866], [-3.038, 7.636, 3.866], [3.038, 5.727, 4.196], [0.0, 5.727, 4.196], [-3.038, 5.727, 4.196], [-1.519, 4.734, 4.484], [0.0, 10.861, 4.484], [1.519, 4.734, 4.484], [-1.518, 7.986, 5.035], [-0.006, 1.865, 5.022], [1.53, 7.972, 5.024], [-1.492, 4.23, 6.234], [0.012, 10.361, 6.225], [1.522, 4.27, 6.269], [0.003, 1.436, 6.805], [1.529, 7.507, 6.803], [-1.509, 7.535, 6.84], [-3.045, 6.528, 7.022], [0.011, 6.511, 7.042], [3.057, 6.534, 7.173], [-3.008, 4.611, 7.354], [3.055, 4.578, 7.397], [0.005, 4.613, 7.444], [1.562, 8.864, 8.08], [-1.477, 8.888, 8.129], [-0.012, 2.724, 8.168], [0.01, 10.918, 8.713], [-1.493, 4.829, 8.755], [1.548, 4.748, 8.904], [-1.573, 2.985, 9.538], [0.121, 9.05, 9.544], [1.58, 2.945, 9.659], [-2.918, 7.185, 9.651], [0.102, 0.114, 9.781], [3.058, 7.146, 10.101], [0.048, 7.134, 9.702], [1.491, 6.139, 10.197], [-1.47, 6.061, 10.21], [1.555, 9.577, 10.678], [-0.174, 3.112, 10.87], [-1.304, 9.232, 10.861], [0.178, 11.893, 11.556], [1.532, 5.005, 11.702], [1.114, 7.531, 12.118], [-3.128, 7.764, 12.228], [-0.96, 7.676, 12.474], [-0.682, 1.51, 12.418], [-0.706, 4.529, 12.524], [-1.024, 10.626, 12.576], [-3.147, 6.044, 13.412], [1.48, 9.161, 13.301], [1.441, 6.109, 13.536], [1.429, 3.029, 13.648], [-0.925, 6.104, 14.329], [-0.926, 3.046, 14.318], [-0.887, 9.155, 14.351], [3.657, 6.12, 14.344], [-1.834, 4.577, 14.675], [2.743, 7.663, 14.682], [-1.828, 7.614, 14.767], [2.75, 4.568, 14.777], [0.378, 10.694, 15.628], [0.37, 1.5, 15.656], [0.368, 7.651, 15.644], [0.335, 4.585, 15.669], [-1.943, 3.041, 16.564], [-1.942, 6.1, 16.583], [-1.936, 9.17, 16.595], [2.622, 6.117, 16.572], [0.258, 9.172, 17.501], [-4.299, 6.101, 17.498], [0.249, 3.039, 17.5], [0.253, 6.112, 17.505], [-0.674, 7.638, 17.872], [-0.671, 10.707, 17.863], [-0.68, 1.514, 17.87], [-0.685, 4.571, 17.874], [-3.033, 7.638, 18.787], [1.524, 4.574, 18.781], [1.531, 7.641, 18.787], [-3.027, 4.576, 18.784], [-0.788, 3.043, 19.71], [-0.789, 6.108, 19.713], [-0.789, 9.172, 19.706], [3.769, 6.108, 19.705], [1.419, 9.171, 20.629], [-3.142, 6.107, 20.631], [1.415, 3.045, 20.63], [1.418, 6.108, 20.63], [0.487, 7.642, 20.996], [0.485, 10.704, 20.997], [0.485, 1.51, 21.002], [0.484, 4.577, 21.0], [-1.882, 7.641, 21.912], [2.678, 4.575, 21.915], [2.684, 7.642, 21.923], [-1.882, 4.576, 21.922]]}}], "notes_on_the_results": {"notes": ["in cell 1 one or more of the contact's atoms have at least four O neighbours, as in their oxide, which the mixed layer's thickness can miss; the barrier is that of this reacted interface", "at electron barriers under 0.31 eV the Fermi level is inside r²SCAN's own conduction band, whose electrons may hold the barrier up", "the search could add or remove atoms at the chemical potentials given, as if from a reservoir, and the interface energy includes what that gained; had the two crystals been their only source, with pure elements left over, the same cells would give 2.89 J/m², or less if those elements reacted in turn", "the valence edge is the highest level on the k-mesh, without spin–orbit coupling, so the gap and the hole barrier may be a little over this method's converged values"]}, "run_times": ["structure search with the learned potential PET-MAD, 2 runs (196 to 244 atoms): 1,165 to 1,234 s each on 16 vCPUs (AMD EPYC).", "r²SCAN relaxation (196 atoms): 496 s on 16 vCPUs (Intel Xeon).", "r²SCAN single point (196 atoms): 878 s on 16 vCPUs (AMD EPYC)."]}